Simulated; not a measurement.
{"formula": "Sc2O3", "space_group": "Ia-3", "property": "a dopant's or impurity's charge states, levels and formation energy", "of": {"defect": "interstitial As"}, "series": ["Guests between the atoms in Sc2O3 (Ia-3)", "As between the atoms in different crystals"], "results": {"r²SCAN": {"method": {"name": "r²SCAN supercell at one k-point, searched from several starting structures in PBEsol, corrected for its size, and set against HSE06's band edges, with the energies of the states that are stable or nearly so from a larger supercell of 160 atoms", "program": "VASP 6.6.1 for the supercells and the alignment of the band edges, and our DFT code for the host's permittivities, gap in HSE06 and competing phases, with our own scripts for the search, the relaxations and the size correction", "known_error": "As it's run here, against 10 measured levels of interstitials (all in Si or Ge), this method was 0.08 eV off on average, or 7% of the gap (18% at worst), where guessing mid-gap is 27% off. Any that it didn't find in the gap (2) count as at its edge. That passed our mark. The tests of the method as it's run here weren't blind: the calculation, and our rules for which values count, were refined after results on those cases had been seen, though nothing was fitted to them. Formation energies were checked only for 8 interstitial 3d metals in Si, and were 0.43 eV (16%) from measured ones on average, and mostly too low.", "formation_energies": "They are VASP's, all lowered by 0.09 eV, which is our DFT code's difference from it on single points at a charge of +1, each with its own elements. That is because VASP's PAW files here are lighter. At a charge of +5 the shifted energy still lies about 0.17 eV above our DFT code's."}, "values": {"host_band_gap_in_HSE06_eV": 5.69, "stable_charges": [5, 3, 1, -3], "further_charges_may_be_stable": true, "transition_levels": [{"charges": "+5/+3", "above_valence_band_eV": 1.31, "below_conduction_band_eV": 4.39}, {"charges": "+3/+1", "above_valence_band_eV": 2.68, "below_conduction_band_eV": 3.02}, {"charges": "+1/-3", "above_valence_band_eV": 3.96, "below_conduction_band_eV": 1.74}], "formation_energy_with_fermi_level_at_valence_band_top_eV": {"+5": -5.72, "+4": -4.04, "+3": -3.11, "+2": -0.13, "+1": 2.24, "0": 6.58, "-1": 10.47, "-2": 14.18, "-3": 18.07}, "formation_energy_with_fermi_level_in_mid_gap_eV": 5.09, "growth_for_these_energies": {"favours_the_defect": "most", "chemical_potentials_from_elements_at_0_K_eV": {"As": 0.0}, "in_equilibrium_with": ["elemental As"]}}, "bader_charges": {"method": "Bader's partition of r²SCAN's density in our DFT code, on VASP's structures and spins, in units of e. They are usually much smaller than formal charges.", "by_the_cell's_charge": {"+5": {"guest": 2.71, "nearest_neighbours": [{"element": "O", "count": 6, "mean_charge": -1.32, "in_the_perfect_crystal": -1.4}]}, "+3": {"guest": 1.83, "nearest_neighbours": [{"element": "O", "count": 3, "mean_charge": -1.32, "in_the_perfect_crystal": -1.4}]}, "+1": {"guest": 0.63, "nearest_neighbours": [{"element": "O", "count": 3, "mean_charge": -1.32, "in_the_perfect_crystal": -1.4}]}, "−3": {"guest": -1.49, "nearest_neighbours": [{"element": "Sc", "count": 4, "mean_charge": 1.95, "in_the_perfect_crystal": 2.1}, {"element": "O", "count": 1, "mean_charge": -1.38, "in_the_perfect_crystal": -1.4}]}}}, "second_code": {"method": "Our DFT code repeated the stable states in r²SCAN as single points on VASP's structures and spins, with its own PAW files and its own energies of the elements. It then searched each for a lower electronic state, with the spin free and the atoms held. The structures, the band edges, any change in a larger supercell and any hydrogen-like estimate are taken from the first calculation, so those aren't checked.", "levels_above_valence_band": {"(+5/+3)": {"VASP_eV": 1.31, "dft_eV": 1.36, "difference_as_percent_of_the_gap": 0.9}, "(+3/+1)": {"VASP_eV": 2.68, "dft_eV": 2.71, "difference_as_percent_of_the_gap": 0.5}, "(+1/−3)": {"VASP_eV": 3.96, "dft_eV": 3.92, "difference_as_percent_of_the_gap": -0.7}}, "formation_energy_from_the_elements_in_mid_gap": {"VASP_eV": 5.18, "dft_eV": 5.09, "difference_as_percent": -1.7}, "search_by_charge": {"+5": "It found no state more than 0.05 eV lower.", "+3": "It found no state more than 0.05 eV lower.", "+1": "It found no state more than 0.05 eV lower.", "−3": "It found no state more than 0.05 eV lower."}}, "g0w0": {"method": "Our DFT code ran G₀W₀ from r²SCAN, without spin–orbit coupling, on the host's own cell, with a k-mesh of 2×2×2, and on the defect's closed shells, with the supercell's 80 sites and one k-point. A closed shell's quasiparticle gives the level with the atoms held, and our own code corrects that for the cell's size, taking its charge as a point. VASP's energy of the relaxation that follows is added where an electron leaves, and subtracted where one arrives. A level that takes several electrons at once is the mean of its steps. These levels weren't converged in the cell's size or checked against measurements, and a d or f level can depend strongly on the functional from which G₀W₀ starts.", "host's_gap_eV": 6.34, "levels": {"(+5/+3)": {"r²SCAN's_level_as_percent_of_HSE06's_gap": 23, "G₀W₀'s_level_above_its_valence_band_eV": 1.49, "as_percent_of_its_gap": 24, "steps": [{"from_charge": 5, "to_charge": 4, "G₀W₀'s_level_with_the_atoms_held_eV": 4.05, "r²SCAN's_relaxation_energy_eV": 2.35, "change_in_a_larger_supercell_eV": 0.35, "doubt": "The guest has a host atom's site at a charge of +4 but not at +5, so this relaxation energy includes that rearrangement."}, {"from_charge": 3, "to_charge": 4, "G₀W₀'s_level_with_the_atoms_held_eV": 0.07, "r²SCAN's_relaxation_energy_eV": 0.88, "change_in_a_larger_supercell_eV": -0.01}]}, "(+3/+1)": {"r²SCAN's_level_as_percent_of_HSE06's_gap": 47, "G₀W₀'s_level_above_its_valence_band_eV": 3.06, "as_percent_of_its_gap": 48, "steps": [{"from_charge": 3, "to_charge": 2, "G₀W₀'s_level_with_the_atoms_held_eV": 5.44, "r²SCAN's_relaxation_energy_eV": 1.92, "change_in_a_larger_supercell_eV": 0.01}, {"from_charge": 1, "to_charge": 2, "G₀W₀'s_level_with_the_atoms_held_eV": 1.65, "r²SCAN's_relaxation_energy_eV": 0.93, "change_in_a_larger_supercell_eV": 0.02}]}}}}, "HSE06": {"method": {"name": "HSE06 supercell at one k-point, with the atoms relaxed from where r²SCAN left them after a search in PBEsol, and corrected for its size, with r²SCAN's changes of energy in a larger supercell of 160 atoms", "program": "Our DFT code, after the semilocal runs in VASP 6.6.1, with our own scripts for the search, the relaxations and the size correction", "known_error": "As it's run here, against 9 measured levels of interstitials (all in Si or Ge), this method was 0.13 eV off on average, or 12% of the gap (28% at worst), where guessing mid-gap is 26% off. Any that it didn't find in the gap (2) count as at its edge. That missed our pass mark, since it lacked over a fifth of the levels. It gave no value for 1 more. The tests of the method as it's run here weren't blind: the calculation, and our rules for which values count, were refined after results on those cases had been seen, though nothing was fitted to them."}, "values": {"host_band_gap_eV": 5.71, "stable_charges": [5, 3, 1, -3], "further_charges_may_be_stable": true, "transition_levels": [{"charges": "+5/+3", "above_valence_band_eV": 1.53, "below_conduction_band_eV": 4.18}, {"charges": "+3/+1", "above_valence_band_eV": 2.84, "below_conduction_band_eV": 2.87}, {"charges": "+1/-3", "above_valence_band_eV": 4.05, "below_conduction_band_eV": 1.66}]}}, "DD-RSH-CAM": {"method": {"name": "DD-RSH-CAM supercell at one k-point, with the atoms relaxed from where r²SCAN left them after a search in PBEsol, and corrected for its size, with r²SCAN's changes of energy in a larger supercell of 160 atoms", "program": "Our DFT code, after the semilocal runs in VASP 6.6.1, with our own scripts for the search, the relaxations and the size correction", "known_error": "As it's run here, against 9 measured levels of interstitials (all in Si or Ge), this method was 0.23 eV off on average, or 20% of the gap (54% at worst), and mostly too high, where guessing mid-gap is 26% off. Any that it didn't find in the gap (2) count as at its edge. That missed our pass mark, since it lacked over a fifth of the levels. It gave no value for 1 more. The tests of the method as it's run here weren't blind: the calculation, and our rules for which values count, were refined after results on those cases had been seen, though nothing was fitted to them."}, "values": {"host_band_gap_eV": 7.28, "stable_charges": [5, 3, 1, -3], "further_charges_may_be_stable": true, "transition_levels": [{"charges": "+5/+3", "above_valence_band_eV": 2.48, "below_conduction_band_eV": 4.79}, {"charges": "+3/+1", "above_valence_band_eV": 3.79, "below_conduction_band_eV": 3.49}, {"charges": "+1/-3", "above_valence_band_eV": 4.89, "below_conduction_band_eV": 2.39}]}}}, "formation_energy_from_the_elements_in_mid_gap": {"about": "The guest comes from its element at 0 K, and any atom that it replaces returns to its own, so no compound limits their chemical potentials. The Fermi level is in the middle of HSE06's gap, and each method has its own lowest charge there. The elements have r²SCAN's structures and magnetic orders in each method, but for weak moments and moves worth under 0.05 eV, and any change that r²SCAN found in a larger supercell is added in each. Unless it's noted otherwise, the r²SCAN and rev-vdW-DF2 values are VASP's, shifted by our DFT code's difference from it on single points in r²SCAN. The HSE06 value comes from the same code and supercells as its levels, with no dispersion forces. The rev-vdW-DF2 value comes from single points in VASP on r²SCAN's structures and spins, at each charge within 0.5 eV of the lowest in r²SCAN. HSE06's and rev-vdW-DF2's formation energies haven't been checked against measurements.", "r²SCAN": {"program": "VASP, shifted towards our DFT code", "charge": 1, "energy_eV": 5.09}, "HSE06": {"program": "our DFT code", "charge": 1, "energy_eV": 5.14, "by_charge_with_fermi_level_at_valence_band_top_eV": {"+5": -6.46, "+3": -3.4, "+1": 2.28, "−3": 18.48}}, "rev-vdW-DF2": {"program": "VASP, shifted towards our DFT code", "charge": 1, "energy_eV": 4.66}, "agreement": {"on_the_sign": "they agree", "spread_eV": 0.48, "spread_as_percent_of_the_mean_size": 10}}, "explaining_quantities": {"about": "These are for the first supercell, and the charges that came out stable, except those whose energy is only an estimate. Each functional relaxes from the last one's structure, and stops once it's predicted to gain under 8 meV more (16 in r²SCAN, after its first step), so distances may be a few hundredths of an Å off its own minimum, or still the last one's. One k-point can split bonds that should be equal, by as much as 6% for a soft centre in a narrow gap, and so a splitting of that size doesn't show a real distortion. A guest's move off its site may be false too. Orbitals are Kohn–Sham ones at the supercell's one k-point, which misses the band edges, and count from that functional's own valence-band top with no correction for the cell's charge, so they aren't transition levels. The nearest atoms needn't all be bonded.", "host_band_edges_on_r²SCAN's_structure_with_the_mean_potentials_aligned": {"r²SCAN": {"valence_band_top_eV": 0.0, "conduction_band_bottom_eV": 4.45}, "HSE06": {"valence_band_top_eV": -0.68, "conduction_band_bottom_eV": 5.02}}, "host_static_permittivity_in_r²SCAN_principal_values": [15.6, 15.6, 15.6], "r²SCAN": {"moments_and_shares": "within VASP's atomic spheres", "by_charge": {"+5": {"nearest_atoms_Å": {"O": [1.85, 1.85, 1.85, 1.9, 1.9, 1.91]}, "largest_move_of_a_host_atom_Å": 0.6, "the_cell's_moment_μB": 0, "highest_filled_orbital": {"eV": -0.19, "percent_on_the_guest": 0}, "lowest_empty_orbital": {"eV": 3.39, "percent_on_the_guest": 29}}, "+3": {"nearest_atoms_Å": {"O": [1.78, 1.78, 1.78], "Sc": [2.39]}, "largest_move_of_a_host_atom_Å": 1.89, "the_cell's_moment_μB": 0, "highest_filled_orbital": {"eV": 0.63, "percent_on_the_guest": 25}, "lowest_empty_orbital": {"eV": 4.29, "percent_on_the_guest": 1}}, "+1": {"nearest_atoms_Å": {"O": [2.05, 2.05, 2.05], "Sc": [2.56]}, "largest_move_of_a_host_atom_Å": 1.45, "the_cell's_moment_μB": 0, "highest_filled_orbital": {"eV": 1.67, "percent_on_the_guest": 38}, "lowest_empty_orbital": {"eV": 4.6, "percent_on_the_guest": 0}}, "-3": {"nearest_atoms_Å": {"Sc": [2.35, 2.42, 2.43, 2.63], "O": [2.62, 2.91]}, "largest_move_of_a_host_atom_Å": 3.4, "the_cell's_moment_μB": 0, "highest_filled_orbital": {"eV": 2.25, "percent_on_the_guest": 36}, "lowest_empty_orbital": {"eV": 4.73, "percent_on_the_guest": 0}}}}, "HSE06": {"moments_and_shares": "Hirshfeld's and Voronoi's, in our DFT code", "by_charge": {"+5": {"nearest_atoms_Å": {"O": [1.84, 1.84, 1.84, 1.89, 1.89, 1.89]}, "largest_move_of_a_host_atom_Å": 0.58, "the_cell's_moment_μB": 0, "highest_filled_orbital": {"eV": -0.2, "percent_on_the_guest": 0}, "lowest_empty_orbital": {"eV": 4.85, "percent_on_the_guest": 20}}, "+3": {"nearest_atoms_Å": {"O": [1.77, 1.77, 1.77], "Sc": [2.42]}, "largest_move_of_a_host_atom_Å": 1.9, "the_cell's_moment_μB": 0, "highest_filled_orbital": {"eV": 0.91, "percent_on_the_guest": 28}, "lowest_empty_orbital": {"eV": 5.53, "percent_on_the_guest": 1}}, "+1": {"nearest_atoms_Å": {"O": [2.04, 2.04, 2.05], "Sc": [2.57]}, "largest_move_of_a_host_atom_Å": 1.44, "the_cell's_moment_μB": 0, "highest_filled_orbital": {"eV": 2.03, "percent_on_the_guest": 44}, "lowest_empty_orbital": {"eV": 5.88, "percent_on_the_guest": 0}}, "-3": {"nearest_atoms_Å": {"Sc": [2.38, 2.43, 2.44, 2.65], "O": [2.62, 2.9]}, "largest_move_of_a_host_atom_Å": 3.4, "the_cell's_moment_μB": 0, "highest_filled_orbital": {"eV": 2.76, "percent_on_the_guest": 46}, "lowest_empty_orbital": {"eV": 5.99, "percent_on_the_guest": 1}}}}, "DD-RSH-CAM": {"moments_and_shares": "Hirshfeld's and Voronoi's, in our DFT code", "by_charge": {"+5": {"nearest_atoms_Å": {"O": [1.82, 1.82, 1.82, 1.86, 1.87, 1.87]}, "largest_move_of_a_host_atom_Å": 0.56, "the_cell's_moment_μB": 0, "highest_filled_orbital": {"eV": -0.22, "percent_on_the_guest": 0}, "lowest_empty_orbital": {"eV": 6.47, "percent_on_the_guest": 17}}, "+3": {"nearest_atoms_Å": {"O": [1.75, 1.75, 1.75], "Sc": [2.41]}, "largest_move_of_a_host_atom_Å": 1.88, "the_cell's_moment_μB": 0, "highest_filled_orbital": {"eV": 1.26, "percent_on_the_guest": 31}, "lowest_empty_orbital": {"eV": 7.09, "percent_on_the_guest": 2}}, "+1": {"nearest_atoms_Å": {"O": [2.04, 2.04, 2.04], "Sc": [2.56]}, "largest_move_of_a_host_atom_Å": 1.44, "the_cell's_moment_μB": 0, "highest_filled_orbital": {"eV": 2.39, "percent_on_the_guest": 46}, "lowest_empty_orbital": {"eV": 7.41, "percent_on_the_guest": 1}}, "-3": {"nearest_atoms_Å": {"Sc": [2.36, 2.44, 2.45, 2.66], "O": [2.63, 2.91]}, "largest_move_of_a_host_atom_Å": 3.4, "the_cell's_moment_μB": 0, "highest_filled_orbital": {"eV": 3.19, "percent_on_the_guest": 48}, "lowest_empty_orbital": {"eV": 7.53, "percent_on_the_guest": 2}}}}}, "structure": {"host": {"relaxed_in": "r²SCAN", "relaxed_by": "our DFT code", "cell": {"a": 9.834}, "sites": [["Sc", "8a", 0, 0, 0], ["Sc", "24d", 0.2859, 0, 0.25], ["O", "48e", 0.0955, 0.1415, 0.6312]], "starting_structure": "a measured one from the Crystallography Open Database"}, "defect_in_r²SCAN": {"supercell_vectors_Å": [[0.0, 0.0, -9.834], [0.0, 9.834, 0.0], [9.834, 0.0, 0.0]], "the_16_nearest_atoms_from_the_guest_by_charge_Å": {"+5": [["O", -1.85, -0.02, 0.06], ["O", 0.03, -0.06, -1.85], ["O", 0.06, 1.85, 0.02], ["O", 1.89, -0.09, -0.15], ["O", -0.15, -1.89, 0.1], ["O", 0.1, 0.16, 1.9], ["Sc", 1.43, -1.78, -1.38], ["Sc", -1.38, -1.43, 1.78], ["Sc", 1.79, 1.38, 1.43], ["Sc", -1.55, 1.55, -1.55], ["O", 0.12, -2.42, 2.79], ["O", 2.43, -2.78, 0.12], ["O", 2.79, -0.12, 2.43], ["O", -2.57, 0.23, -2.65], ["O", -2.65, 2.58, -0.23], ["O", -0.23, 2.65, -2.57]], "+3": [["O", -1.01, -1.08, 0.98], ["O", 0.98, 1.01, 1.08], ["O", 1.08, -0.98, -1.02], ["Sc", -1.38, 1.38, -1.38], ["O", 0.7, 1.81, -1.7], ["O", -1.7, -0.7, -1.81], ["O", -1.81, 1.7, 0.7], ["Sc", 2.22, 2.42, -0.33], ["Sc", -0.33, -2.22, -2.42], ["Sc", -2.42, 0.33, 2.22], ["Sc", 1.85, 0.35, -2.78], ["Sc", -2.79, -1.85, -0.35], ["Sc", -0.35, 2.79, 1.85], ["Sc", 2.21, -2.59, -0.24], ["Sc", 2.59, 0.23, 2.21], ["Sc", -0.24, -2.21, 2.59]], "+1": [["O", -1.71, -0.88, 0.7], ["O", 0.7, 1.71, 0.88], ["O", 0.88, -0.71, -1.71], ["Sc", -1.48, 1.48, -1.48], ["Sc", 2.18, 0.59, 1.81], ["Sc", -0.6, -1.81, 2.19], ["Sc", 1.81, -2.18, -0.59], ["O", -2.13, 2.01, 0.38], ["O", -2.01, -0.38, -2.13], ["O", 0.38, 2.14, -2.01], ["O", 0.65, -0.26, 2.97], ["O", 0.26, -2.97, 0.65], ["O", 2.97, -0.65, 0.26], ["Sc", -2.77, 0.63, 1.85], ["Sc", 1.85, 2.78, -0.63], ["Sc", -0.64, -1.85, -2.78]], "-3": [["Sc", -0.75, 2.06, -0.83], ["Sc", -0.33, -1.36, 1.97], ["Sc", 1.95, -1.28, -0.67], ["O", -1.83, 0.33, -1.84], ["Sc", 1.63, 1.42, 1.5], ["O", 0.93, -2.69, 0.63], ["O", -1.84, -2.22, 0.82], ["O", 1.01, -0.01, 2.93], ["O", 0.47, 3.07, 0.46], ["Sc", -2.92, -1.02, -0.62], ["O", 0.6, -2.17, -2.21], ["O", 3.16, -0.28, 0.67], ["O", 0.92, 2.49, -2.04], ["Sc", -0.6, -3.23, -0.68], ["O", -1.79, -0.23, 2.86], ["O", -2.24, 2.49, 0.62]]}}}, "notes": {"on all the methods": ["Charges from +5 to −3 were calculated, in a supercell of 80 atoms whose images lie 9.8 Å apart. There, at one mean-value k-point, away from Γ, VASP relaxed 145 defect structures with PBEsol, and then, with r²SCAN, the best at each charge that the defect held. A relaxation stops, often at its first step in the second functional, once it is predicted to gain under 4 meV more in the first or 8 meV in the second (16 after its first step), and that gain is counted. One that runs out of steps may have up to 50 meV left. The size correction (after Kumagai and Oba) uses a static permittivity of 15.6. Of the structures in PBEsol, 84 began from random places, at charges of +5, +3, +2, +1, 0, −1 and −3, and two of these came to no usable end. Where PBEsol left other forms near the best there, the lowest few were relaxed in r²SCAN too. Last, 18 in PBEsol began from the best structure of a nearby charge, which led to a lower state at a charge of +4. Since the first supercell's size can decide between close structures, three more of them, at charges of +5 and +3, were relaxed in r²SCAN in a larger one too. So was one that came of relaxing a winner's structure at a nearby charge in the first supercell, at a charge of +4. For the charge +5 such a structure lies 0.43 eV (8% of HSE06's gap) below the earlier choice there, and 0.14 eV above it in the first supercell. It takes that one's place in both cells. A structure that was replaced didn't go on to the hybrids, in which it could be the lower.", "Only its likeliest places and some random ones were calculated, so a lower one may have been missed.", "A guest that takes a host atom's site, and leaves that atom between the others, can count as this defect too, but the search often misses such forms. The values aren't compared with those of the two as separate defects, which may cost less.", "At a charge of +3 it has in effect taken one Sc's site in the first supercell, so the atom without a site is the host's.", "At a charge of −3 it has in effect taken one O's site in the first supercell, so the atom without a site is the host's.", "Only the nearest neighbours are listed, so longer bonds may be left out.", "Every value leaves out spin–orbit coupling, which in r²SCAN hardly changes the host's gap.", "The host was relaxed with its symmetry kept. On a coarser k-mesh that both codes took, VASP's gap with the supercell's PAW files differs from our DFT code's in HSE06 by −0.010 eV (−0.2%), and in DD-RSH-CAM by +0.015 eV (+0.2%).", "DD-RSH-CAM's share of exact exchange comes from the electronic permittivity in r²SCAN, and wasn't made self-consistent. Fitted to the screening in the random-phase approximation on r²SCAN's bands, its inverse range is 1.45 Å⁻¹.", "The search can still miss a lower structure. In 91 settled defects of a random sample, twelve further random starting structures at each charge that they held lowered the least energy at some Fermi level by over 0.1 eV in 11, in r²SCAN's first supercell. The median of those falls was 0.4 eV (17% of the gap), and the largest 1.9 eV. Counting unstable charges too, 27 of 424 states fell by over 0.1 eV. This record's values include no such further random structures.", "At a charge of +4, the search's last stage replaced its earlier state, for a gain of under 0.5 eV. That earlier state could still be the lower in a larger supercell or a hybrid.", "To scale any error here, 0.1 eV is 1.8% of this crystal's gap in HSE06. The tests and other runs of ours that the methods' notes cite mostly used earlier builds of the programs."], "on r²SCAN": ["Aligned by the mean electrostatic potential, HSE06's valence-band top lies 0.68 eV below r²SCAN's, and its conduction-band bottom 0.57 eV above r²SCAN's, whose gap is 4.45 eV with the supercell's settings. Unless it is said below, a deep level stays put while those edges move, so its depth changes by that edge's shift.", "With r²SCAN, VASP also relaxed the states that are stable or nearly so in a larger supercell, of 160 atoms whose images lie 13.9 Å apart, and corrected them likewise. That changed their energies by −0.28 eV at +5, +0.07 eV at +4, +0.06 eV at +3, +0.07 eV at +2, +0.09 eV at +1, +0.02 eV at 0, 0.00 eV at −1, −0.21 eV at −2 and −0.20 eV at −3. The results include those changes, while the structures and the relaxation that follows a capture are the first cell's. Any other charge takes the change of the nearest one that was repeated, or of that one's earlier structure where the larger cell chose another. Counting from the valence-band top, and with the structures that the larger cell chose, the first cell alone gave (+5/+3) at 1.14 eV; (+3/+1) at 2.66 eV; (+1/−3) at 4.03 eV. A still larger cell might move (+5/+3) by up to as much again, either way.", "The level (+5/+3) takes more than one electron at once (negative U), and there the charge +4 lies 0.37 eV higher. The level (+3/+1) takes more than one electron at once (negative U), and there the charge +2 lies 0.30 eV higher. The level (+1/−3) takes more than one electron at once (negative U), and there the charge 0 lies 0.38 eV higher, −1 lies 0.31 eV higher and −2 lies 0.06 eV higher.", "At a charge of −3, it has 4 Sc at 2.35 to 2.63 Å and 1 O at 2.62 Å, and one O atom has moved 3.4 Å away from it. At a charge of +1, it has 3 O at 2.05 Å, and one Sc atom has moved 1.4 Å away from it. At a charge of +3, it has 3 O at 1.78 Å, and one Sc atom has moved 1.9 Å away from it. At a charge of +5, it has 6 O at 1.85 to 1.91 Å.", "At a charge of −1 it or the atoms near it can rearrange, but the best such structure that was found misses being stable by 0.31 eV where it comes nearest: it has 2 O at 2.04 to 2.23 Å, and one Sc atom has moved 1.3 Å away from it.", "Of that relaxation, 0.36 eV is the correction for the cell's size, mostly for the ions' polarisation beyond it. The motion and its forces are only those within the cell. By the forces that set off that motion, the phonons' mean energy is 35 meV, and so the Huang–Rhys factor is 59. That makes the band 0.64 eV wide at half its height in the cold, and 0.83 eV at 300 K. The two states' parabolas cross 0.10 eV up, which is the classical barrier to capture without light. Any error in HSE06's gap passes into these energies. That isn't among the levels above, since the state at a charge of +2 misses being stable by 0.30 eV where it comes nearest. In that state, with one unpaired electron and 43% of the atoms' spin on one As, it has 3 O at 1.98 Å, and one Sc atom has moved 1.6 Å away from it. Stiff modes rule the phonons' mean energy, so the Huang–Rhys factor is a lower bound. The hole is taken from its band's edge, though by this method it first traps itself in this crystal, by 0.43 eV, which would lower the zero-phonon line by as much. In our tests of an earlier version of this method in GaN, emission peaks were 0.15 to 0.9 eV too low, or 4 to 26% of its gap.", "At a charge of +5 the correction for the cell's size is 3.9 eV. It takes the charge as a point, and hasn't been tested here at so high a charge, so what rests on that state is less sure than usual.", "With the Fermi level less than 1.14 eV above the valence-band top its energy is below zero, so it would form until it had pushed the Fermi level back.", "The size correction reaches 3.9 eV in the first supercell, so the energy at a charge of +5, +4 and +3 is less sure. HSE06 often makes so wide a gap too narrow, by a few tenths of an eV or, in the widest, by over 2 eV, so levels may lie further from one edge or both than is given, and one just inside the true gap may be missed. The edges' error also passes into the formation energies of charged states, and of those with a shallow or localised carrier.", "The chemical potentials rest on energies at 0 K in r²SCAN, by our DFT code, of the elements, the host and any competing phases, each relaxed within its symmetry and searched for lower magnetic states in small cells. Those phases were picked from lists of known and predicted crystals by earlier calculations and learned potentials' estimates, so one may have been missed. Unmeasured cells that seem to be only the host with a little of the guest weren't counted."], "on HSE06": ["Our DFT code then relaxed the perfect cell and nine of the defect's structures in HSE06, on the same lattice. The perfect cell's atoms moved by up to 0.01 Å, which gained 0.01 eV, and the defect's structures were given the same moves beforehand. The valence-band top and the gap of 5.71 eV are HSE06's by our DFT code for the crystal's own cell, whose atoms were relaxed likewise, but on a k-mesh and with its symmetry kept. That widened the gap by 0.02 eV.", "At each structure's end our DFT code searched for a lower electronic state, with the net spin free. The atoms were held in that search, so it can miss a state that is lower only once they have moved. For the states that count it found none more than 0.03 eV lower.", "With r²SCAN, VASP also relaxed the states that are stable or nearly so in a larger supercell, of 160 atoms whose images lie 13.9 Å apart, and corrected them likewise. That changed their energies by −0.28 eV at +5, +0.07 eV at +4, +0.06 eV at +3, +0.07 eV at +2, +0.09 eV at +1, +0.02 eV at 0, 0.00 eV at −1, −0.21 eV at −2 and −0.20 eV at −3. HSE06 wasn't run in that cell, and its energies at those charges are given the same changes. A still larger cell might move a level by up to as much again, either way. Any other charge takes the change of the nearest one that was repeated, or of that one's earlier structure where the larger cell chose another.", "As the Fermi level rises through the gap, the defect's charge goes from +5 to +3, then +1, then −3. (+5/+3) lies 1.53 eV above the valence-band top and 4.18 eV below the conduction-band bottom. It takes more than one electron at once (negative U), and there the charge +4 lies 0.48 eV higher. (+3/+1) lies 2.84 eV above the valence-band top and 2.87 eV below the conduction-band bottom. It takes more than one electron at once (negative U), and there the charge +2 lies 0.40 eV higher. (+1/−3) lies 4.05 eV above the valence-band top and 1.66 eV below the conduction-band bottom. It takes more than one electron at once (negative U), and there the charge 0 lies 0.41 eV higher, −1 lies 0.29 eV higher and −2 lies 0.09 eV higher.", "Counting from the valence-band top, the study from r²SCAN's energies, in HSE06's gap of 5.69 eV on r²SCAN's structure, has (+5/+3) at 1.31 eV; (+3/+1) at 2.68 eV; (+1/−3) at 3.96 eV.", "At a charge of −3, it has 4 Sc at 2.38 to 2.65 Å and 2 O at 2.62 to 2.90 Å, and one O atom has moved 3.4 Å away from it. At a charge of +1, it has 3 O at 2.04 Å, and one Sc atom has moved 1.4 Å away from it. At a charge of +3, it has 3 O at 1.77 Å, and one Sc atom has moved 1.9 Å away from it. At a charge of +5, it has 6 O at 1.84 to 1.89 Å.", "At a charge of −1 it can rearrange, but the best such structure that was found misses being stable by 0.29 eV where it comes nearest: it has 2 O at 2.02 to 2.24 Å, and one Sc atom has moved 1.2 Å away from it.", "The defect's own relaxation in HSE06 gained 0.07 eV at +5, 0.05 eV at +4, 0.03 eV at +3, 0.02 eV at +2, 0.02 eV at +1, 0.03 eV at 0, 0.03 eV at −1, 0.03 eV at −2 and 0.03 eV at −3.", "The following capture's numbers are only for information, and aren't settled, since one of its two states isn't counted as stable. At a charge of +2 the defect can capture a hole from the valence-band top, which frees 3.24 eV. The atoms then move, by 4.5 amu^½ Å in mass-weighted distance, and give 2.31 eV to phonons, so the emission peaks at 0.94 eV. Of that relaxation, 0.34 eV is the correction for the cell's size, mostly for the ions' polarisation beyond it. The motion and its forces are only those within the cell. By the forces that set off that motion, the phonons' mean energy is 38 meV, and so the Huang–Rhys factor is 61. That makes the band 0.70 eV wide at half its height in the cold, and 0.88 eV at 300 K. The two states' parabolas cross 0.10 eV up, which is the classical barrier to capture without light. Any error in HSE06's gap passes into these energies. This capture is at the level (+3/+2), 3.24 eV above the valence-band top and 2.47 eV below the conduction-band bottom. That isn't among the levels above, since the state at a charge of +2 misses being stable by 0.40 eV where it comes nearest. In that state, with one unpaired electron and 45% of the atoms' spin on one As, it has 3 O at 1.96 Å, and one Sc atom has moved 1.6 Å away from it.", "At a charge of +5 the correction for the cell's size is 2.6 eV. It takes the charge as a point, and hasn't been tested here at so high a charge, so what rests on that state is less sure than usual.", "HSE06 often makes so wide a gap too narrow, by a few tenths of an eV or, in the widest, by over 2 eV, so levels may lie further from one edge or both than is given, and one just inside the true gap may be missed."], "on DD-RSH-CAM": ["Our DFT code then relaxed the perfect cell and nine of the defect's structures in DD-RSH-CAM, on the same lattice. The perfect cell's atoms moved by up to 0.01 Å, which gained 0.05 eV, and the defect's structures were given the same moves beforehand. The valence-band top and the gap of 7.28 eV are DD-RSH-CAM's by our DFT code for the crystal's own cell, whose atoms were relaxed likewise, but on a k-mesh and with its symmetry kept. That widened the gap by 0.05 eV. DD-RSH-CAM's share of exact exchange falls from 100% at short range to 24% at long range, which is the inverse of the crystal's electronic permittivity, and is half way between at 0.3 Å.", "At each structure's end our DFT code searched for a lower electronic state, with the net spin free. The atoms were held in that search, so it can miss a state that is lower only once they have moved. For the states that count it found none more than 0.03 eV lower.", "With r²SCAN, VASP also relaxed the states that are stable or nearly so in a larger supercell, of 160 atoms whose images lie 13.9 Å apart, and corrected them likewise. That changed their energies by −0.28 eV at +5, +0.07 eV at +4, +0.06 eV at +3, +0.07 eV at +2, +0.09 eV at +1, +0.02 eV at 0, 0.00 eV at −1, −0.21 eV at −2 and −0.20 eV at −3. DD-RSH-CAM wasn't run in that cell, and its energies at those charges are given the same changes. A still larger cell might move a level by up to as much again, either way. Any other charge takes the change of the nearest one that was repeated, or of that one's earlier structure where the larger cell chose another.", "As the Fermi level rises through the gap, the defect's charge goes from +5 to +3, then +1, then −3. (+5/+3) lies 2.48 eV above the valence-band top and 4.79 eV below the conduction-band bottom. It takes more than one electron at once (negative U), and there the charge +4 lies 0.63 eV higher. (+3/+1) lies 3.79 eV above the valence-band top and 3.49 eV below the conduction-band bottom. It takes more than one electron at once (negative U), and there the charge +2 lies 0.50 eV higher. (+1/−3) lies 4.89 eV above the valence-band top and 2.39 eV below the conduction-band bottom. It takes more than one electron at once (negative U), and there the charge 0 lies 0.41 eV higher, −1 lies 0.34 eV higher and −2 lies 0.04 eV higher.", "Counting from the valence-band top, the study from r²SCAN's energies, in HSE06's gap of 5.7 eV, has (+5/+3) at 1.31 eV; (+3/+1) at 2.68 eV; (+1/−3) at 3.96 eV. That puts (+5/+3) 4.39 eV, (+3/+1) 3.02 eV and (+1/−3) 1.74 eV below HSE06's conduction-band bottom.", "At a charge of −3, it has 4 Sc at 2.36 to 2.66 Å and 1 O at 2.63 Å, and one O atom has moved 3.4 Å away from it. At a charge of +1, it has 3 O at 2.04 Å, and one Sc atom has moved 1.4 Å away from it. At a charge of +3, it has 3 O at 1.75 Å, and one Sc atom has moved 1.9 Å away from it. At a charge of +5, it has 6 O at 1.82 to 1.87 Å.", "At a charge of −1 it can rearrange, but the best such structure that was found misses being stable by 0.34 eV where it comes nearest: it has 2 O at 1.99 to 2.27 Å, and one Sc atom has moved 1.2 Å away from it.", "The defect's own relaxation in DD-RSH-CAM gained 0.23 eV at +5, 0.13 eV at +4, 0.09 eV at +3, 0.08 eV at +2, 0.05 eV at +1, 0.06 eV at 0, 0.07 eV at −1, 0.07 eV at −2 and 0.08 eV at −3.", "The following capture's numbers are only for information, and aren't settled, since one of its two states isn't counted as stable. At a charge of −3 the defect can capture a hole from the valence-band top, which frees 4.85 eV. The atoms then move, by 2.0 amu^½ Å in mass-weighted distance, and give 0.98 eV to phonons, so the emission peaks at 3.87 eV. Of that relaxation, 0.32 eV is the correction for the cell's size, mostly for the ions' polarisation beyond it. The motion and its forces are only those within the cell. By the forces that set off that motion, the phonons' mean energy is 66 meV, and so the Huang–Rhys factor is 15. That makes the band 0.60 eV wide at half its height in the cold, and 0.65 eV at 300 K. The two states' parabolas cross 3.8 eV up, which is the classical barrier to capture without light. Any error in DD-RSH-CAM's gap passes into these energies. This capture is at the level (−2/−3), 4.85 eV above the valence-band top and 2.43 eV below the conduction-band bottom. That isn't among the levels above, since the state at a charge of −2 misses being stable by 0.04 eV where it comes nearest. In that state, with one unpaired electron and 66% of the atoms' spin on one As and one O, it has 1 O at 2.36 Å and 4 Sc at 2.38 to 2.79 Å, and one O atom has moved 3.4 Å away from it.", "At a charge of +5 the correction for the cell's size is 2.7 eV. It takes the charge as a point, and hasn't been tested here at so high a charge, so what rests on that state is less sure than usual.", "In our tests on oxides of Zn, Cd or main-group metals, DD-RSH-CAM's gap was usually wider than the measured one, in nine of them by 0.7 eV on average. So this gap may be too wide, and levels may lie nearer one edge or both than is given."]}, "run_times": ["HSE06 single point, with a search for lower states, in our DFT code (80 atoms): 18 s on one H200.", "HSE06 relaxation, with a search for lower states, in our DFT code (80 atoms): 15 s on one H200.", "HSE06 band edges of the host in our DFT code (40 atoms): 44 s on 16 vCPUs (AMD EPYC).", "HSE06 relaxation of the host's own cell in our DFT code (40 atoms): 368 s on 8 vCPUs (Intel Xeon).", "HSE06 band edges of the host in our DFT code (40 atoms): 79 s on 8 vCPUs (AMD EPYC).", "HSE06 relaxation, with a search for lower states, in our DFT code, 9 runs (81 atoms): 545 to 2,025 s each on 8 vCPUs (AMD EPYC, Intel Xeon).", "DD-RSH-CAM single point, with a search for lower states, in our DFT code, 2 runs (80 to 81 atoms): 509 to 2,110 s each on 8 vCPUs (AMD EPYC, Intel Xeon).", "DD-RSH-CAM relaxation, with a search for lower states, in our DFT code, 10 runs (80 to 81 atoms): 453 to 4,999 s each on 8 vCPUs (AMD EPYC, Intel Xeon).", "DD-RSH-CAM band edges of the host in our DFT code, 2 runs (40 atoms): 67 to 193 s each on 16 vCPUs (AMD EPYC, Intel Xeon).", "DD-RSH-CAM relaxation of the host's own cell in our DFT code (40 atoms): 847 s on 8 vCPUs (Intel Xeon).", "HSE06 single point, with a search for lower states, in our DFT code (81 atoms): 162 s on 8 vCPUs (AMD EPYC).", "HSE06 single point of a reference in our DFT code (2 atoms): 57 s on 8 vCPUs (AMD EPYC).", "r²SCAN single point, with a search for lower states, in our DFT code, 5 runs (80 to 81 atoms): 55 to 153 s each on 8 vCPUs (AMD EPYC, Intel Xeon).", "r²SCAN single point of a reference in our DFT code (2 atoms): 6 s on 8 vCPUs (AMD EPYC).", "G₀W₀ of the host in our DFT code (40 atoms): 17 s on 16 vCPUs (AMD EPYC).", "G₀W₀ of a doped supercell in our DFT code, 3 runs (81 atoms): 79 to 179 s each on 16 vCPUs (AMD EPYC, Intel Xeon)."]}